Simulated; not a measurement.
{"material": "amorphous Ge₁₇Se₅₅Te₂₈", "nominal_atomic_percent": {"Ge": 17.0, "Se": 55.0, "Te": 28.0}, "how_its_cells_were_made": "A learned potential (a NEP) cooled 6 melts of about 100 atoms (starting temperature 1200 K) at 0.7 K/ps, under 0.3 GPa, and another, PET-MAD, annealed them. VASP, in r²SCAN+rVV10 without spin, then relaxed each glass's atoms and volume at 0 K. The melts were cooled under a load, which was chosen to bring six trial glasses near their measured densities. So fast a quench leaves more disorder than a real glass has, and the composition may really crystallise or unmix.", "cell": "Number 2 of 6. One cell's values scatter about the glass's.", "atoms_in_the_cell": {"Ge": 17, "Se": 55, "Te": 28}, "structure": {"method": "A learned potential's quench, last relaxed in r²SCAN+rVV10 by our DFT code.", "cubic_cell_side_angstrom": 14.825, "positions_angstrom": {"Ge": [[12.51, 6.28, 1.58], [1.3, 14.22, 1.84], [4.16, 6.73, 5.71], [9.84, 4.07, 0.42], [6.5, 9.03, 0.12], [14.27, 2.69, 9.37], [12.63, 2.3, 14.25], [9.83, 10.35, 14.42], [2.38, 2.49, 10.16], [3.19, 8.3, 14.28], [13.76, 11.54, 7.96], [14.78, 14.78, 13.35], [2.09, 11.34, 10.12], [3.84, 1.5, 2.81], [13.2, 9.26, 1.01], [6.71, 3.16, 1.27], [5.39, 4.23, 4.47]], "Se": [[1.84, 9.0, 9.72], [11.41, 0.3, 13.7], [3.7, 5.65, 3.63], [0.93, 12.92, 3.82], [1.09, 12.47, 8.27], [12.85, 10.07, 9.57], [8.76, 8.38, 0.41], [0.98, 7.41, 5.36], [11.68, 11.08, 0.91], [4.34, 11.99, 10.15], [7.68, 1.03, 0.92], [7.47, 12.7, 10.92], [2.0, 13.85, 12.59], [10.88, 10.15, 12.29], [7.7, 1.63, 12.18], [3.95, 10.21, 13.03], [9.81, 0.18, 6.55], [14.31, 2.6, 7.0], [7.68, 4.53, 14.39], [0.92, 4.39, 10.18], [4.65, 14.13, 2.55], [6.19, 9.56, 12.68], [4.37, 3.04, 1.06], [9.82, 1.88, 1.49], [7.46, 4.07, 3.33], [7.51, 5.05, 10.35], [10.92, 8.45, 6.07], [1.04, 11.62, 12.28], [0.76, 0.78, 9.78], [12.61, 7.49, 14.35], [0.45, 10.41, 0.75], [13.66, 10.51, 5.79], [2.06, 8.86, 1.48], [12.78, 2.45, 1.82], [5.66, 10.74, 1.57], [12.48, 13.57, 8.22], [5.88, 5.27, 6.55], [1.89, 6.85, 12.88], [0.02, 2.33, 13.41], [13.15, 8.04, 3.05], [2.28, 6.57, 7.15], [4.51, 2.09, 5.0], [10.29, 5.66, 2.12], [11.6, 4.7, 5.0], [14.17, 13.83, 0.62], [5.05, 7.12, 0.38], [12.12, 2.52, 10.35], [11.44, 4.23, 13.49], [3.35, 2.04, 12.32], [1.49, 1.64, 2.61], [12.88, 14.28, 12.01], [9.86, 9.71, 4.32], [8.56, 12.36, 14.55], [4.08, 2.51, 8.54], [3.29, 13.69, 0.63]], "Te": [[13.69, 4.98, 6.4], [5.01, 5.51, 10.52], [1.3, 9.92, 5.29], [5.83, 8.6, 9.21], [7.86, 11.87, 2.11], [4.27, 4.4, 12.89], [7.61, 0.97, 5.53], [12.8, 6.38, 10.62], [10.61, 12.91, 9.86], [4.82, 9.11, 5.02], [10.05, 12.08, 5.31], [11.67, 13.59, 3.62], [6.46, 13.25, 5.76], [13.96, 14.41, 4.85], [9.76, 8.46, 10.77], [6.04, 14.58, 11.91], [0.39, 8.62, 11.79], [9.39, 4.58, 6.23], [9.05, 7.24, 7.27], [13.31, 7.8, 8.32], [7.79, 2.55, 9.76], [8.42, 14.2, 8.77], [8.26, 9.96, 8.99], [14.3, 4.45, 1.92], [4.64, 10.45, 7.57], [3.84, 13.73, 6.41], [4.4, 14.73, 8.97], [11.03, 4.61, 9.32]]}}, "density": {"method": "The volume that VASP's r²SCAN+rVV10 gave after the learned potential's quench.", "known_error": "It was about 4% under the measured density in 32 chalcogenide glasses and films.", "g_per_cm3": 4.66}, "thermal_conductivity": {"method": "Calculated by the harmonic theory of Allen and Feldman, in r²SCAN+rVV10 without spin, by our plane-wave PAW DFT code. That relaxed the cell's atoms again at its volume, to 0.003 eV/Å, and found its force constants by perturbation theory, at 300 eV and Γ. They were interpolated to 4×4×4 wavevectors. The long-ranged forces of the Born charges are left out in this cell, where the filled and empty levels at that k-point, which may be a defect's, lie within 0.5 eV, and the levels there are smeared by 0.05 eV. A mode's diffusivity sums its couplings to the others by the heat flux, and we gave that sum's delta function a Gaussian's standard deviation of 0.33 meV, which is four spacings of the lower half of the modes. The modes have Bose–Einstein statistics, and the structure is frozen at every temperature. Anharmonicity, the long free paths of sound waves, any electrons' heat and a film's interfaces are left out.", "known_error": "It usually reads low, and it failed its check on changes. For about 35 chalcogenide glasses and films at room temperature, it gave a median of about 0.75 of the measured value, and 0.6 to 1.15 for eight in ten. Most bulk selenides read about 0.7, as did Ge₂Sb₂Te₅, the best-measured film, while one laboratory's films and two Te-rich glasses mostly read high. It followed the changes among bulk Ge–Ga–Se glasses, but among like tellurides it did worse than assuming none. Other temperatures are unchecked, and many such glasses soften or crystallise below 600 K.", "at_300_k_w_per_m_k": 0.115, "along_x_y_and_z_at_300_k_w_per_m_k": [0.133, 0.118, 0.0926], "by_temperature_w_per_m_k": {"100 K": 0.106, "150 K": 0.111, "200 K": 0.113, "250 K": 0.114, "300 K": 0.115, "400 K": 0.115, "500 K": 0.115, "600 K": 0.116}}, "run_times": ["r²SCAN+rVV10 relaxation, perturbation theory and Allen–Feldman sums in our DFT code (100 atoms): 2,502 s on 16 vCPUs (AMD EPYC)."]}